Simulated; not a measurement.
{"material": "Ti(0001) on BaF₂(110) (fluorite structure)", "family": "metal films on oxides and halides", "design": {"metal": "Ti(0001)", "substrate": "BaF2(110)"}, "interface": "Ti(0001) on BaF₂(110) (fluorite structure)", "metal_structure": "hcp", "model": "A clean film on a clean face, at 0 K. It is strained to a common cell with at least six of its atoms to a layer, and never to a smaller one or a multiple of that, even where the two lattices match, so it usually meets the face at many different sites. The work of adhesion is the work to part them, or twice the metal's surface energy if that is less. The contact angle follows from it by the Young–Dupré equation.", "method": "r²SCAN+rVV10 with PAW at 450 eV, in the DFT code. The learned potential PET-MAD searched for the face's reconstruction and the film's placing, and DFT relaxed the lowest that it found, with the ceramic's lower half held and the film's outer layers rigid. There is no dipole correction. Each material's crystal and surface energy, and an insulator's band edges, were calculated once beforehand, and aren't among this design's timed runs.", "check_against_measurements": {"summary": "The work of adhesion was compared with published wetting, mostly read at second hand (Harding 1970, Ogino 1973, Li 1992, Gladkikh 2015, and others). Nearly all is of liquid drops, whose works were divided by 0.78, the median ratio of the liquids' measured tensions to the calculated surface energies. On 46 pairs, changes were 0.73 J/m² off, against 0.84 for predicting none, but changes of substrate alone were no better than predicting none, and Fe, Co and Ni on silica came out about 1 J/m² too low. So the least change is supported only for a change of metal. A single contact angle, fitted to all pairs, does better, at 0.60. Pairs that reacted in the laboratory were left out, though some are allowed here, such as Ti on MgO. The angle was not scored, and the height and the barrier are unchecked. Three pairs that were found later, on Y₂O₃ and BaTiO₃, were missed by 0.4 to 0.6 J/m², and leave those figures nearly as they are. Only 16 of the listed crystals were compared, so the rest are unchecked, as are films of Sb, Bi and compounds.", "properties": {"work of adhesion": {"bar": "missed, with an error in a change of 0.73 J/m² where at most 0.45 was allowed, and 73% of signs right where 80% were needed", "least_change_taken_as_resolved": "0.8 J/m²"}}, "failed": {"a work of adhesion's change between two substrates": "an error in a change of 0.68 J/m², against a bar of 0.45 and 0.60 for predicting no change"}}, "work_of_adhesion_J_per_m2": 0.88, "work_to_part_J_per_m2": 0.88, "work_to_part_before_sides_relax_J_per_m2": 1.73, "work_to_part_by_PET_MAD_J_per_m2": 0.9, "given_back_as_sides_relax_J_per_m2": {"film": 0.31, "ceramic": 0.54}, "contact_angle_degrees": 129, "metal_surface_energy_J_per_m2": 2.4, "ceramic_surface_energy_mean_of_both_faces_J_per_m2": 0.6, "first_layer_above_highest_ceramic_atom_angstrom": 2.25, "first_layer_to_nearest_ceramic_atom": {"Ti–F": {"least_angstrom": 2.0, "mean_angstrom": 2.83, "film_atoms": 11, "film_atoms_near_the_least": 6, "near_means_within_angstrom": 0.35}, "Ti–Ba": {"least_angstrom": 3.15, "mean_angstrom": 3.53, "film_atoms": 11, "film_atoms_near_the_least": 4, "near_means_within_angstrom": 0.35}}, "in_the_top_angstrom_of_a_cell_of_the_bare_face": "2 F and 1 Ba", "area_angstrom2": 80.5, "film_principal_strains": [0.0254, -0.0384], "angle_as_laid_between_film_shortest_in_plane_bond_and_face_shortest_repeat_degrees": 11.4, "k_mesh": [4, 3, 1], "electron_barrier_with_HSE06_edges_eV": 1.6, "ceramic_HSE06_gap_on_its_mesh_eV": 8.87, "barrier_range_over_the_middle_atoms_eV": 0.89, "barrier_definition": "The bulk's HSE06 conduction edge, lined up on the electrostatic potential at the slab's middle atoms, less the slab's r²SCAN+rVV10 Fermi level. The range is the span of those atoms' line-ups. That span is between single sites of a thin, relaxed slab, and isn't the mean's error. In 173 test designs the innermost atoms alone moved the mean by at most about 0.25 eV.", "bulk_HSE06_and_r2SCAN_edges_seconds_on_16_CPUs": 5, "structure_relaxed_by_PET_MAD": {"cell_angstrom": [[4.357, 6.162, 0.0], [-8.714, 6.162, 0.0], [0.0, 0.0, 27.239]], "elements": ["F", "F", "F", "Ba", "Ba", "Ba", "F", "F", "F", "F", "F", "F", "Ba", "Ba", "Ba", "F", "F", "F", "F", "F", "F", "Ba", "Ba", "Ba", "F", "F", "F", "F", "F", "F", "Ba", "Ba", "Ba", "F", "F", "F", "Ti", "Ti", "Ti", "Ti", "Ti", "Ti", "Ti", "Ti", "Ti", "Ti", "Ti", "Ti", "Ti", "Ti", "Ti", "Ti", "Ti", "Ti", "Ti", "Ti", "Ti", "Ti", "Ti", "Ti", "Ti", "Ti", "Ti", "Ti", "Ti", "Ti", "Ti", "Ti", "Ti", "Ti", "Ti", "Ti", "Ti", "Ti", "Ti", "Ti", "Ti", "Ti", "Ti", "Ti"], "positions_angstrom": [[-2.178, 7.587, 5.513], [-6.535, 7.587, 5.513], [2.179, 7.587, 5.513], [-4.357, 6.162, 5.547], [4.356, 6.162, 5.547], [-0.001, 6.162, 5.547], [-6.533, 4.732, 5.5], [2.181, 4.732, 5.5], [-2.176, 4.732, 5.5], [-4.357, 10.783, 7.596], [-0.0, 4.621, 7.596], [-4.357, 4.621, 7.596], [-2.178, 9.242, 7.596], [2.178, 3.081, 7.596], [-2.178, 3.081, 7.596], [-4.357, 7.702, 7.596], [-0.0, 1.54, 7.596], [-0.0, 7.702, 7.596], [-2.166, 7.792, 9.994], [-6.54, 7.682, 9.773], [-2.182, 1.412, 9.773], [-4.293, 6.226, 9.834], [0.019, -0.048, 9.704], [-0.056, 6.169, 9.797], [-6.47, 4.746, 9.764], [2.145, 4.665, 9.855], [-2.167, 4.589, 9.862], [-4.353, 9.984, 12.39], [-0.259, 4.869, 12.278], [-3.705, 4.615, 12.408], [-1.817, 9.598, 11.963], [1.937, 3.06, 11.903], [-1.881, 2.795, 11.916], [-5.334, 7.031, 12.439], [0.278, 0.932, 12.236], [0.115, 7.946, 12.436], [1.787, 13.631, 15.03], [3.947, 11.274, 14.319], [5.895, 9.24, 15.113], [-1.095, 13.104, 14.417], [0.872, 10.855, 14.431], [2.916, 8.849, 15.106], [-3.927, 12.93, 14.28], [-1.747, 10.287, 15.187], [0.1, 7.993, 14.506], [6.674, 12.054, 14.959], [-0.119, 16.176, 14.443], [0.18, 14.568, 16.875], [2.354, 11.927, 16.913], [4.284, 10.01, 17.12], [-2.426, 13.701, 17.026], [-0.353, 11.773, 16.99], [1.244, 9.402, 17.013], [3.52, 7.182, 17.07], [-3.408, 11.171, 16.953], [3.034, 14.823, 17.173], [5.004, 12.76, 16.957], [7.074, 10.501, 17.176], [1.84, 13.694, 19.426], [3.821, 11.454, 19.426], [5.801, 9.213, 19.426], [-0.932, 13.134, 19.426], [1.048, 10.894, 19.426], [3.029, 8.653, 19.426], [-3.705, 12.574, 19.426], [-1.724, 10.333, 19.426], [0.256, 8.093, 19.426], [6.593, 12.014, 19.426], [-0.14, 15.935, 19.426], [0.256, 14.254, 21.739], [2.237, 12.014, 21.739], [4.217, 9.773, 21.739], [-2.516, 13.694, 21.739], [-0.536, 11.454, 21.739], [1.444, 9.213, 21.739], [3.425, 6.973, 21.739], [-3.308, 10.894, 21.739], [3.029, 14.814, 21.739], [5.009, 12.574, 21.739], [6.99, 10.333, 21.739]]}, "structure_relaxed_by_DFT": {"cell_angstrom": [[4.357, 6.162, 0.0], [-8.714, 6.162, 0.0], [0.0, 0.0, 27.239]], "elements": ["F", "F", "F", "Ba", "Ba", "Ba", "F", "F", "F", "F", "F", "F", "Ba", "Ba", "Ba", "F", "F", "F", "F", "F", "F", "Ba", "Ba", "Ba", "F", "F", "F", "F", "F", "F", "Ba", "Ba", "Ba", "F", "F", "F", "Ti", "Ti", "Ti", "Ti", "Ti", "Ti", "Ti", "Ti", "Ti", "Ti", "Ti", "Ti", "Ti", "Ti", "Ti", "Ti", "Ti", "Ti", "Ti", "Ti", "Ti", "Ti", "Ti", "Ti", "Ti", "Ti", "Ti", "Ti", "Ti", "Ti", "Ti", "Ti", "Ti", "Ti", "Ti", "Ti", "Ti", "Ti", "Ti", "Ti", "Ti", "Ti", "Ti", "Ti"], "positions_angstrom": [[-2.178, 7.587, 5.513], [-6.535, 7.587, 5.513], [2.179, 7.587, 5.513], [-4.357, 6.162, 5.547], [4.356, 6.162, 5.547], [-0.001, 6.162, 5.547], [-6.533, 4.732, 5.5], [2.181, 4.732, 5.5], [-2.176, 4.732, 5.5], [-4.357, 10.783, 7.596], [0.0, 4.621, 7.596], [-4.357, 4.621, 7.596], [-2.178, 9.242, 7.596], [2.178, 3.081, 7.596], [-2.178, 3.081, 7.596], [-4.357, 7.702, 7.596], [0.0, 1.54, 7.596], [0.0, 7.702, 7.596], [-2.177, 7.786, 9.915], [-6.551, 7.663, 9.715], [-2.152, 1.401, 9.695], [-4.294, 6.224, 9.91], [0.026, -0.092, 9.732], [-0.04, 6.211, 9.826], [-6.463, 4.734, 9.717], [2.134, 4.668, 9.792], [-2.152, 4.628, 9.78], [-4.399, 9.99, 12.217], [-0.234, 4.887, 12.156], [-3.748, 4.618, 12.272], [-1.829, 9.545, 11.922], [1.882, 3.061, 11.833], [-1.844, 2.835, 11.812], [-5.33, 7.046, 12.327], [0.306, 0.899, 12.158], [0.177, 7.905, 12.23], [1.815, 13.75, 14.877], [3.966, 11.286, 14.189], [5.817, 9.246, 14.973], [-1.018, 13.11, 14.321], [0.859, 10.85, 14.338], [2.907, 8.814, 14.932], [-3.936, 12.884, 14.179], [-1.806, 10.329, 15.018], [0.209, 7.932, 14.353], [6.604, 12.025, 14.856], [-0.147, 16.128, 14.309], [0.193, 14.558, 16.774], [2.319, 12.0, 16.78], [4.245, 10.08, 16.937], [-2.435, 13.69, 16.892], [-0.395, 11.739, 16.86], [1.293, 9.428, 16.895], [3.534, 7.181, 16.911], [-3.418, 11.158, 16.835], [3.078, 14.898, 16.994], [4.96, 12.812, 16.849], [7.077, 10.46, 16.99], [1.809, 13.682, 19.271], [3.789, 11.441, 19.271], [5.77, 9.201, 19.271], [-0.964, 13.122, 19.271], [1.017, 10.881, 19.271], [2.997, 8.64, 19.271], [-3.736, 12.562, 19.271], [-1.756, 10.321, 19.271], [0.224, 8.08, 19.271], [6.562, 12.001, 19.271], [-0.172, 15.922, 19.271], [0.224, 14.242, 21.584], [2.205, 12.001, 21.584], [4.185, 9.761, 21.584], [-2.548, 13.682, 21.584], [-0.568, 11.441, 21.584], [1.413, 9.201, 21.584], [3.393, 6.96, 21.584], [-3.34, 10.881, 21.584], [2.997, 14.802, 21.584], [4.977, 12.562, 21.584], [6.958, 10.321, 21.584]]}, "notes_on_the_results": {"warnings": ["The ceramic's top, from which the height is taken, is at its highest F, and 0.42 Å above the bare face's. Of the atoms in its outer 1 Å, 6 of 6 F have risen by 0.25 to 0.42 Å. The rest have kept their heights within 0.1 Å."]}, "run_times": ["search of a film's placings with PET-MAD (80 atoms): 82 s on 16 vCPUs (AMD EPYC).", "r²SCAN+rVV10 relaxation of a slab, 5 runs (36 to 80 atoms): 26 to 609 s each on 16 vCPUs (AMD EPYC, Intel Xeon).", "r²SCAN+rVV10 levels of a slab (80 atoms): 79 s on 16 vCPUs (AMD EPYC)."]}